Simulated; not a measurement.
{"film": "organosilicate glass (SiCOH) with two methyl groups to three Si", "guest": "Li", "method": "Plane-wave PAW DFT in our DFT code, at Γ, in fixed periodic cells with one added atom of the guest. Many starts were proposed by a learned potential, and r²SCAN found every structure here, with a cutoff of 330 eV, coarse grids and a held total spin. Energies are single points at those structures, with a free spin and the program's search for lower electronic states, in r²SCAN, r²SCAN+rVV10 and PBEsol at 570 eV, and in HSE06 and DD-PBE0 at 510 eV. (The cutoffs are smooth, and the program's warnings quote their upper ends, 10% higher.) Another method may prefer another site, spin or path than r²SCAN's. DD-PBE0 is PBE0 with 1/ε∞ of exact exchange, here 0.48. A full shell with a wide gap was tested for a magnetic state only in r²SCAN. There is no spin–orbit coupling, and no thermal or zero-point term. A cell's highest filled and lowest empty Kohn–Sham levels are given where they lie at the guest, shifted for its images, which can put them outside the gap.", "cells": "The film is modelled by 5 periodic cells, with no surface, which were chosen from 12 for a low energy and a wide gap. Each was built from chosen groups, with no dangling bond, by Wooten, Winer and Weaire's bond switching on our own rough springs, at a chosen 1.45 g/cm³, so its chemistry is assumed, and a deposited film has more defects. The learned potential PET-MAD-S 1.6 then relaxed each, with or without a brief anneal, and kept whichever of 50 or more local disturbances lowered it, and r²SCAN+rVV10 relaxed it to zero stress. This record uses 4 of them.", "check_against_measurements": "We found no measured energy of solution or charge level to check these against. Ten ions' bonds in silica, two silicate glasses and As₂Se₃ were a mean of 3.7% from those in X-ray absorption, and mostly too long, which missed our mark of 3%. The measured ions have compensating charges nearby, which these lack, and six are in a glass of another composition.", "known_errors": "Cells scatter by a median 0.14 eV, and in 10 trials another seed's first search moved the stablest energy by a mean of 0.15 eV (each about 6% of a typical one), and at worst by 0.65 eV. In cells four times as large, 9 energies at charge +1 moved by a mean of 0.02 eV (about 1%), 16 at +2 by 0.10 eV (2%), and 10 at higher charges by 0.25 eV (5%), and at worst by 0.53 eV. About a tenth of charged sites have a potential that is centred away from the guest, and can be further off. VASP's r²SCAN, at the same structures, differed from 21 energies of solution by a mean of 0.04 eV (1.5%). A search twice as hard found a site over 0.1 eV lower for 16 of 81 charges, and ended that much higher for 3. Real films have rarer and deeper sites, and other defects, than a few small cells do, and their density may differ.", "film_alone": {"atoms_in_a_cell": {"Si": 27, "C": 18, "O": 45, "H": 54}, "density_g_per_cm3": 1.6, "r²SCAN_permittivity_at_Γ_as_a_median_of_three_cells": {"static": 3.08, "optical": 2.09}, "gap_at_Γ_eV": {"r²SCAN": 6.3, "r²SCAN+rVV10": 6.16, "PBEsol": 5.66, "HSE06": 7.13, "DD-PBE0": 9.95}}, "definitions": "An energy of solution is that of moving one atom from its own crystal (bcc Li, relaxed in each semilocal method on a dense mesh), or from the vacuum, to the lowest site found in a cell. Any electrons go to or from the middle of that method's gap. A real contact sets another Fermi level, and each eV higher adds the charge × 1 eV, so a negative energy needn't mean that the metal dissolves. A charge is the whole cell's, and needn't be the guest's oxidation state. Its images are corrected by Kumagai and Oba's scheme. Charges from 0 to +1 were tried. A learned potential relaxed over 100 starts in a cell, in its voids and its bonds, and at each charge r²SCAN relaxed the lowest few and some others. The guest replaces no atom, so a slow reaction with the film could end lower. A charge has values only if r²SCAN leaves no loose electron, hole or spin in the film in at least half of the cells, though the film's own bonds may take up or give a pair of electrons. A level under 0 or over the gap lies in a band. Two of the film's atoms count as bonded up to 0.33 Å over their covalent radii's sum, unless both are Si, Ge, B or P and they share two or more N, O or C neighbours. A bond is listed as broken or made only if their distance also changes by over 0.5 Å, and a metal's contacts with metals, Si or Ge aren't listed.", "stablest_charge_at_mid-gap": {"r²SCAN": "+1", "r²SCAN+rVV10": "+1", "PBEsol": "+1", "HSE06": "+1", "DD-PBE0": "+1"}, "its_mean_energy_of_solution_eV": {"from_its_crystal": {"r²SCAN": -1.51, "r²SCAN+rVV10": -1.62, "PBEsol": -1.47}, "from_the_free_atom": {"r²SCAN": -3.08, "r²SCAN+rVV10": -3.24, "PBEsol": -3.15, "HSE06": -3.28, "DD-PBE0": -3.62}}, "references'_moments_μB": {"the_free_atom": 1.0}, "methods_agree_on": {"the_sign_from_its_crystal": true, "the_sign_from_the_free_atom": true}, "by_charge": {"+1": {"mean_from_its_crystal_eV": {"r²SCAN": -1.51, "r²SCAN+rVV10": -1.62, "PBEsol": -1.47}, "mean_from_the_free_atom_eV": {"r²SCAN": -3.08, "r²SCAN+rVV10": -3.24, "PBEsol": -3.15, "HSE06": -3.28, "DD-PBE0": -3.62}, "r²SCAN_lowest_sites": {"cell 1": {"from_its_crystal_eV": -1.66, "charge_correction_in_that_eV": 0.51, "film's_bonds_changed": "none", "neighbours_Å": "O 1.97, O 1.99, O 2.03, O 2.06", "guest's_Bader_charge_e": 0.91, "cell's_moment_μB": 0, "atoms_within_3.6_Å_of_the_guest_xyz": "O -1.49 0.26 1.26; O -0.11 0.82 -1.81; O 0.55 -1.51 -1.24; O 0.86 -0.32 1.84; Si -0.54 0.08 2.60; Si 0.37 -0.57 -2.58; H 1.03 2.56 0.83; Si 2.04 -1.48 1.82; O 1.42 -2.69 0.92; Si 1.28 -2.91 -0.69; Si -3.05 0.75 1.03; H -2.94 0.62 -1.42; Si -0.42 2.32 -2.39; H -3.26 -0.96 -0.68; O 3.26 -0.80 1.02; C -3.50 0.11 -0.64; H 2.62 2.44 0.06"}, "cell 2": {"from_its_crystal_eV": -1.56, "charge_correction_in_that_eV": 0.5, "film's_bonds_changed": "none", "neighbours_Å": "O 2.03, O 2.10, O 2.16, O 2.18, O 2.28", "guest's_Bader_charge_e": 0.92, "cell's_moment_μB": 0, "atoms_within_3.6_Å_of_the_guest_xyz": "O 1.45 0.59 -1.29; O -0.42 1.39 1.51; O -2.06 0.60 -0.23; O -0.34 -1.00 -1.90; O 1.48 -1.07 1.37; O -0.95 -1.67 1.92; Si -2.05 1.30 1.26; Si 0.95 -0.28 -2.58; Si 0.56 -2.30 1.96; Si 2.53 0.01 2.01; Si 2.89 1.24 -0.81; O 3.09 0.86 0.76; Si -1.43 -2.22 -2.13; Si -3.32 -0.19 -0.95; Si 0.34 1.86 2.92; O -2.70 0.26 2.31; O -2.81 -1.61 -1.51; O 1.70 0.99 3.01"}, "cell 3": {"from_its_crystal_eV": -1.25, "charge_correction_in_that_eV": 0.51, "film's_bonds_changed": "none", "neighbours_Å": "O 1.94, O 1.95, O 1.99, O 2.38", "guest's_Bader_charge_e": 0.91, "cell's_moment_μB": 0, "atoms_within_3.6_Å_of_the_guest_xyz": "O 1.40 1.35 0.08; O -0.06 -0.64 -1.84; O -1.23 -0.99 1.21; O 0.47 0.54 2.27; Si 1.85 1.16 1.66; H -2.04 1.46 -1.16; Si -0.67 -0.54 2.71; Si -1.68 -0.74 -2.19; O -2.35 -1.64 -1.02; Si 2.12 1.74 -1.37; Si -2.22 -2.13 0.52; Si 1.36 -0.80 -2.72; O 2.37 0.31 -2.09; H -0.85 3.09 0.49; C -2.30 0.99 -2.11; H 3.03 -0.94 1.30; O 0.96 2.55 -2.17"}, "cell 4": {"from_its_crystal_eV": -1.54, "charge_correction_in_that_eV": 0.49, "film's_bonds_changed": "none", "neighbours_Å": "O 1.92, O 2.02, O 2.06, O 2.09, O 2.50", "guest's_Bader_charge_e": 0.91, "cell's_moment_μB": 0, "atoms_within_3.6_Å_of_the_guest_xyz": "O -0.30 1.02 1.59; O 1.89 0.25 -0.67; O -1.86 -0.59 -0.66; O 0.33 -1.64 -1.25; O 0.58 -1.37 2.01; Si 1.80 -1.07 -1.64; Si -1.26 -1.78 -1.65; Si -0.16 -0.15 2.76; H 2.78 -0.69 1.55; Si 2.72 1.69 -0.75; Si -0.55 2.65 1.89; Si -3.32 -0.17 -0.02; O 1.63 2.78 -1.22; O -3.24 1.41 0.32; O -0.07 3.51 0.64"}}}}, "charges_with_no_value": {"0": "In r²SCAN an electron lies in the film, away from the guest, in most or all of the cells."}, "run_times": ["the guest's starting places, by geometry alone, 4 runs: 12 to 14 s each on 4 vCPUs (AMD EPYC).", "relaxations with a learned potential, and not DFT, 16 runs (145 atoms): 8 to 38 s each on one shared H100.", "relaxations at each charge, in r²SCAN at the searches' cutoff, in our DFT code, 4 runs (145 atoms): 337 to 812 s each on 8 vCPUs (AMD EPYC).", "single points in r²SCAN, then r²SCAN+rVV10, then PBEsol, with the search for lower states, in our DFT code, 8 runs (144 to 145 atoms): 49 to 112 s each on 8 vCPUs (AMD EPYC).", "single points in HSE06, then DD-PBE0, with the search for lower states, in our DFT code, 8 runs (144 to 145 atoms): 14 to 23 s each on one H200.", "relaxations of the film with the guest taken out, in r²SCAN at the searches' cutoff, in our DFT code, 4 runs (144 atoms): 51 to 168 s each on 4 vCPUs (AMD EPYC, Intel Xeon).", "the free atom in r²SCAN, in our DFT code (1 atoms): 29 s on 8 vCPUs (AMD EPYC).", "the free atom in r²SCAN+rVV10, in our DFT code (1 atoms): 35 s on 8 vCPUs (AMD EPYC).", "the free atom in PBEsol, in our DFT code (1 atoms): 17 s on 8 vCPUs (AMD EPYC).", "the free atom in HSE06, in our DFT code (1 atoms): 22 s on 8 vCPUs (AMD EPYC).", "the free atom in DD-PBE0, in our DFT code (1 atoms): 27 s on 8 vCPUs (AMD EPYC).", "the guest's own crystal, relaxed in r²SCAN, in our DFT code (1 atoms): 8 s on 8 vCPUs (AMD EPYC).", "the guest's own crystal, relaxed in r²SCAN+rVV10, in our DFT code (1 atoms): 10 s on 8 vCPUs (AMD EPYC).", "the guest's own crystal, relaxed in PBEsol, in our DFT code (1 atoms): 7 s on 8 vCPUs (AMD EPYC)."]}